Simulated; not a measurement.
{"formula": "MnPd9Zn2", "space_group": "P4/mmm", "property": "Bader charges", "method": {"name": "r²SCAN, with Bader's analysis of the density", "program": "our DFT code", "known_error": "In our tests on over 100 crystals, our DFT code's and VASP's mean charges of an element differed by 0.01 e in the median, and by about 0.3 e at most, in perchlorates, where our DFT code's match a calculation with all the electrons."}, "notes": ["Sites are numbered by element in the order of the structure's list, and are given only where an element's atoms differ by 0.05 e or more.", "A Bader charge is not an oxidation state: in a salt it's usually smaller, and in an alloy it also counts how the atoms share the space.", "Our own script averages the atoms' charges, and gives any maximum of the density on a bond between two like atoms of a non-metal or metalloid to those atoms.", "Electrons between the atoms, as in an electride, count as an atom's unless the density has a maximum there.", "The remaining notes are on the crystal's structure and ground state.", "r²SCAN can give a metal moments that are too large, or that the real one lacks, and can choose the wrong order."], "values": {"mean_charges_e": {"Mn": 0.98, "Pd": -0.24, "Zn": 0.57}, "charges_of_unlike_sites_e": {"Pd1": -0.32, "Pd2": -0.2, "Pd3": -0.19, "Pd4": -0.26}, "mean_basin_volumes_Å3": {"Mn": 10.7, "Pd": 15.8, "Zn": 11.2}}, "structure": {"cell": {"a": 3.88, "c": 11.651}, "sites": [["Mn", "1a", 0, 0, 0], ["Pd", "1c", 0.5, 0.5, 0], ["Pd", "2e", 0, 0.5, 0.5], ["Pd", "2h", 0.5, 0.5, 0.333], ["Pd", "4i", 0, 0.5, 0.1682], ["Zn", "2g", 0, 0, 0.3361]], "relaxed_in": "r²SCAN", "starting_structure": "a calculated one from the Alexandria database"}, "ground_state": {"method": "r²SCAN", "program": "our DFT code", "energy_above_hull_meV_per_atom": 36, "magnetic_order": "antiferromagnetic"}, "run_times": {"this_property": ["Our DFT code, r²SCAN single point with Bader charges (24 atoms, 324 k-points, spin-polarised): 98 s on 16 vCPUs (Intel Xeon)."]}}